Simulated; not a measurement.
{"formula": "Co2NiIr", "space_group": "P2/m", "property": "magnetic ground state among collinear orders", "method": {"name": "r²SCAN", "program": "dft", "known_error": "On metals of V to Ni other than oxides and halides in our tests, it told rightly whether a magnet has a net moment or is an antiferromagnet in 82 of 96, made strong magnets' net moments 14% too large on average, and gave moments to 13 of 22 that have no magnetic order. Its competing phases and elements may have used any of our builds. Put on one zero, their energies agreed within 0.13 meV per atom in nine of ten, but about one magnetic run in fifty ended in another state."}, "notes": ["The moments are spins alone, and a site's is that within a sphere whose radius is about 0.4 of its atom's shortest bond.", "A label such as Co1 counts that element's sites, in the structure's order.", "The values with spin–orbit coupling rest on a further run, with no atom moved and the spins started along c. All the others leave it out.", "Moments that are too large can reverse the polarisation's sign, as they do in iron.", "r²SCAN puts the magnetic metals Cr, Fe and Co too low in energy beside many of their compounds, so one that has been made can seem unstable, most of all where that element is among its competing phases.", "In our tests r²SCAN made most magnetic metals' net moments too large, a few by over half. A weak moment can be several times too large, and even a large one may not be real."], "caution": "Some of these results are doubtful; see the notes after them.", "structure": {"cell": {"a": 4.362, "b": 2.599, "c": 4.393, "beta": 108.28}, "sites": [["Co", "1a", 0, 0, 0], ["Co", "1e", 0.5, 0.5, 0], ["Ni", "1f", 0, 0.5, 0.5], ["Ir", "1g", 0.5, 0, 0.5]], "relaxed_in": "r²SCAN", "starting_structure": "a calculated one from the Alexandria database"}, "values": {"magnetic_order": "ferromagnetic", "kind_of_order_is_decided_in_this_method": true, "net_moment_μB_per_formula_unit": 5.03, "magnetisation_T": 1.24, "site_moments_μB": {"Co1": 2.12, "Co2": 1.94, "Ni": 0.66, "Ir": 0.6}, "spin_polarisation_at_fermi_level_percent": -51, "with_spin_orbit": {"sizes_of_spin_moments_μB": {"Co": {"from": 1.93, "to": 2.11}, "Ni": 0.64, "Ir": 0.56}, "net_spin_moment_μB_per_formula_unit": 4.96}, "without_it_on_the_same_k_points": {"sizes_of_spin_moments_μB": {"Co": {"from": 1.94, "to": 2.11}, "Ni": 0.65, "Ir": 0.58}, "net_spin_moment_μB_per_formula_unit": 5.0}, "list_of_orders": [{"order": "parallel spins", "energy_meV_per_magnetic_atom": 0}, {"order": "spins opposed in none of the Co1–Co2 pairs at 2.54 Å, none of the Co1–Co1 pairs at 2.60 Å and half at 4.39 Å", "energy_meV_per_magnetic_atom": 38}, {"order": "spins opposed in none of the Co1–Co2 pairs at 2.54 Å, none of the Co1–Co1 pairs at 2.60 Å and all at 4.39 Å", "energy_meV_per_magnetic_atom": 75}, {"order": "spins opposed in all of the Co1–Co2 pairs at 2.54 Å, none of the Co1–Co1 pairs at 2.60 Å and all at 4.39 Å", "energy_meV_per_magnetic_atom": 186}]}, "ground_state": {"method": "r²SCAN", "program": "dft", "energy_above_hull_meV_per_atom": 43}, "notes_on_the_results": {"notes": ["By their coarse meshes of k-points, the list's energies can be several meV off.", "The polarisation is averaged over about 0.1 eV, and is negative since it favours the minority spin.", "This is the lowest state found from 13 collinear starts. The list's distances and energies, per Co or Ni atom, are from rougher runs with fewer k-points, on the structure relaxed from parallel spins. With the two compared states relaxed and with the full k-points, the best other state of short period (spins opposed in none of the Co1–Co2 pairs at 2.54 Å, none of Co1–Co1 at 2.60 Å and all at 4.39 Å) lies 74 meV per Co or Ni atom higher. An order that turns over less often, as with two layers up and two down, or unevenly, as with one spin in four, lies closer to parallel spins, at +38 meV per Co or Ni atom in the rougher runs, but isn't counted as the best other state. The list leaves out further states, from +119 up."]}}